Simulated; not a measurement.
{"step": "NHN* → N2* + H*", "face": "Rh(100)", "about": "Part of a network of reactions for the thermal atomic layer deposition of Rh on itself. The slab was cut from the crystal at rev-vdW-DF2's lattice (a = 3.811 Å), and is 7.6 Å thick, with its lowest 60% of atoms held. In rev-vdW-DF2 its surface energy is 14% above that of the lowest face that was tried, (111). In rev-vdW-DF2's tests of this slab with Cl, CO and an adatom, a finer k-mesh than the energies' moved an energy of adsorption by up to 0.01 eV (0.6%), a wider cell (where the site was the same) by 0.007 eV (0.4%), and more held layers by 0.02 eV (1.1%), where the percentages are of those energies' mean size.", "method": "Plane-wave PAW DFT in our DFT code. rev-vdW-DF2 made the structures and vibrations, from starts that learned potentials proposed, and r²SCAN+rVV10, optB88-vdW and RPBE are single points on those structures. optB88-vdW is close kin to rev-vdW-DF2, so their agreement shows little, and RPBE has no dispersion, so it binds large fragments too weakly. A star marks what is adsorbed. Each fragment is alone in its cell on a clean face, where a film that grows is crowded and rough. Energies are electronic, with no zero-point energy unless they say so. The slab is Rh80, with its lowest 48 atoms held, in a cell of 1.16 nm² by 22.5 Å, with a dipole correction. Its k-mesh is 2×2 shifted for structures and 3×3 for energies, which are extrapolated from a Gaussian smearing of 0.2 eV. Each energy had a search for lower electronic states. rev-vdW-DF2's also tested for a magnet, and the other methods have spin only where it found one. Wavenumbers are with the slab held still, so by the reduced mass the stretch of a bond to one of its atoms is too low, by up to about half where that atom is much the lighter. Reactants and products are each at their lowest found, and apart, from runs that aren't among those timed here. Atoms count as bonded within 1.22 times the sum of their covalent radii plus 0.1 Å, and hollows of different stacking aren't told apart.", "search": "The learned potential PET-MAD began 18 scans and 40 guesses with the bonds half made, and refined the lowest, which it also tried at 24 other places. Another learned potential climbed from 32 copies of the lowest tops. DFT tried 1 of the lowest paths, and a lower one may exist. Moves between sites and conformers are taken to be faster than the step. One calculator jumped between all these structures, which is the likely cause of any warning on its trajectory's energy.", "known_errors": ["Against 15 barriers of small molecules on Ru, Rh, Ir and NiAl, derived from measurements (three are those of functionals that match molecular beams, one of them RPBE), the mean absolute error was 0.41 eV (46% of the mean size) in rev-vdW-DF2, 0.50 (55%) in r²SCAN+rVV10, 0.35 (39%) in optB88-vdW and 0.16 (18%) in RPBE. On average rev-vdW-DF2 put the 7 from the gas 0.56 eV (77%) too low, the 5 splittings on the surface 0.29 eV (31%) too low and the 3 recombinations 0.28 eV (22%) too high. In rev-vdW-DF2, 29 differences between them of over 0.2 eV (0.87 on average) were 58% off, and 86% had the right sign. So rev-vdW-DF2 missed our pass mark (0.2 eV and 25%, with differences under 50% off and 85% right in sign). RPBE met it. Trends between faces are barely tested. No measured case had a halogen, a precursor or a large ligand, or was on Mo or a silicide.", "A random 162 steps were searched again on PET-MAD alone, about three times as hard and from another seed. In rev-vdW-DF2 its top was over 0.1 eV lower (about 14% of a typical barrier) in 24, and that much higher in 11. Only 10 of the lower ones were converged saddles that lead to the products, and those were at most 0.5 eV lower.", "As a test of the program alone, VASP made r²SCAN+rVV10 single points on the same structures for 1099 steps of smaller fragments without spin. Its barriers differed from our DFT code's by a mean 0.004 eV (0.6% of their mean size), and by at most 0.03."], "outcome": "The top is a saddle that was converged on DFT's forces, with a negative curvature along its mode. DFT relaxations from its two sides gave the structures before and after it. Those could stop at 0.05 eV/Å, so either may be a shelf and no true minimum.", "top_above_the_reactants_eV": {"rev-vdW-DF2": 0.83, "r²SCAN+rVV10": 0.84, "optB88-vdW": 0.85, "RPBE": 0.86, "range": "0.03 eV, 4% of their mean size (0.02 eV without RPBE)"}, "reaction_energy_eV": {"rev-vdW-DF2": -0.32, "r²SCAN+rVV10": -0.41, "optB88-vdW": -0.32, "RPBE": -0.29, "range": "0.12 eV, 36% of their mean size (0.09 eV without RPBE)", "signs": "agree"}, "rates": {"about": "By transition-state theory, at kT/h over the highest in free energy of the top and the two sides, with no tunnelling, diffusion or count of equivalent paths. Where two fragments meet, a constant is per site, and is to be multiplied by both coverages. The adsorbate's atoms vibrate harmonically on a rigid slab, with imaginary modes and those under 50 cm⁻¹ raised to that, which understates the entropy of what is loosely bound.", "°C": [200, 300, 400], "forward": {"rev-vdW-DF2_zero_point_change_to_the_top_eV": -0.17, "rev-vdW-DF2_prefactor_over_the_top_at_300_°C_per_s": "1.5e+13", "log10_rate_constant_per_s": {"rev-vdW-DF2": [6.1, 7.4, 8.4], "r²SCAN+rVV10": [6.0, 7.3, 8.3], "optB88-vdW": [5.9, 7.2, 8.2], "RPBE": [5.8, 7.2, 8.1], "range": [0.3, 0.2, 0.3], "range_without_RPBE": [0.2, 0.2, 0.2]}}, "backward": {"rev-vdW-DF2_zero_point_change_to_the_top_eV": -0.02, "rev-vdW-DF2_prefactor_over_the_top_at_300_°C_per_s": "6.7e+12", "log10_rate_constant_per_s": {"rev-vdW-DF2": [0.8, 2.9, 4.4], "r²SCAN+rVV10": [-0.3, 2.1, 3.7], "optB88-vdW": [0.5, 2.7, 4.2], "RPBE": [0.8, 2.9, 4.4], "range": [1.1, 0.8, 0.7], "range_without_RPBE": [1.1, 0.8, 0.7]}}}, "in_rev-vdW-DF2": {"apart": {"NHN*": "N to 2 Rh (×2)", "H*": "H to 2 Rh", "N2*": "N to 2 Rh (×2)"}, "along_the_path": {"before": {"eV_against_the_top_on_the_structures_mesh": -0.82, "parting_N2–H3_Å": 1.03, "bonded": "N to 2 Rh (×2)"}, "top": {"eV_against_the_top_on_the_structures_mesh": 0.0, "parting_N2–H3_Å": 1.43, "bonded": "N to 2 Rh (×2); H to 1 Rh"}, "after": {"eV_against_the_top_on_the_structures_mesh": -1.11, "parting_N2–H3_Å": 2.96, "bonded": "N to 2 Rh (×2); H to 2 Rh"}}, "at_the_top": {"bonds_to_the_slab_Å": {"N1–Rh(s)": [1.99, 2.0], "N2–Rh(s)": [2.03, 2.16], "H3–Rh(s)": [1.66]}, "own_bonds_Å": {"N1–N2": 1.27}, "bader_charge_e": -0.61, "bader_charges_e": {"N1": -0.38, "N2": -0.38, "H3": 0.15}, "work_function_eV": {"clean": 5.37, "with_it": 5.37}, "d_band_centre_of_the_bonded_atoms_when_clean_eV": -1.69, "largest_move_of_a_slab_atom_Å": 0.13, "wavenumbers_cm-1": "1122i 274 305 362 389 441 682 1206 1666", "structure_Å": "N1 0.00 0.00 1.33; N2 -0.09 -1.26 1.44; H3 1.13 -1.95 1.73; Rh(s) -1.40 0.74 0.10; Rh(s) 1.39 0.74 0.11; Rh(s) -1.41 -2.03 0.10; Rh(s) 1.41 -2.04 0.09"}}, "run_times": ["a search for a fragment's poses with the learned potential PET-MAD (83 atoms): 210 s on 16 vCPUs (Intel Xeon).", "a search for a step's saddles with the learned potential PET-MAD (83 atoms): 577 s on 16 vCPUs (Intel Xeon).", "rev-vdW-DF2 search for a saddle and its ends in our DFT code, with the learned potential PET-MAD choosing the steps (83 atoms): 773 s on 16 vCPUs (Intel Xeon).", "rev-vdW-DF2 relaxation of a slab in our DFT code (80 atoms): 67 s on 16 vCPUs (Intel Xeon).", "rev-vdW-DF2 single point on a slab in our DFT code, with a search for lower electronic states, 3 runs (80 to 83 atoms): 26 to 531 s each on 16 vCPUs (AMD EPYC).", "r²SCAN+rVV10 single point on a slab in our DFT code, with a search for lower electronic states, 2 runs (80 to 83 atoms): 166 to 309 s each on 16 vCPUs (AMD EPYC, Intel Xeon).", "optB88-vdW single point on a slab in our DFT code, with a search for lower electronic states, 2 runs (80 to 83 atoms): 93 to 98 s each on 16 vCPUs (Intel Xeon).", "RPBE single point on a slab in our DFT code, with a search for lower electronic states, 2 runs (80 to 83 atoms): 41 to 94 s each on 16 vCPUs (Intel Xeon).", "searches for saddles and their ends with a learned potential, and not DFT (83 atoms): 20 s on one shared H100.", "rev-vdW-DF2 force constants of an adsorbate by finite differences in our DFT code (83 atoms): 397 s on 16 vCPUs (AMD EPYC)."]}